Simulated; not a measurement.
{"formula": "MoZn2Al", "space_group": "P4/mmm", "property": "orbital make-up of the electronic states", "method": {"name": "r²SCAN, with Löwdin's projections of the states", "program": "our DFT code", "known_error": "In our tests on 61 crystals, our DFT code and VASP agreed within 0.05 eV on a centre and 1 point on a share nine times in ten, but another choice of orbitals often changes a share by 10 to 60% of itself, and typically moves a centre by 0.1 eV, or by 0.3 for an early metal's d and 0.7 for a metal's p."}, "notes": ["Our DFT code projects the states on free atoms' orbitals, made orthogonal by Löwdin's method, and our own script averages over energy, so counts and shares are approximate.", "A shell's centre is the mean energy of the middle 80% of its filled states, over all its element's atoms, and its marks are the means around their 10% and 90% points. Its count includes its share of the bonds, so a formally empty shell has one too.", "In our tests against measurement (in arXiv:1505.05245 and arXiv:2007.11150), r²SCAN put the d states of Zn and Cd 1.6 to 3.2 eV too high.", "Energies are from the Fermi level, and states are counted down to −17 eV. A shell may have gaps between its marks, so its centre is a mean and needn't be a level. Weight in a distant band can pull a mark far out, and the centre too.", "Densities of states are of both spins, and are converged to about 5%, except beside narrow peaks and in dips. Those at the Fermi level are averaged over about 0.1 eV, so beside a steep edge they take in its tail.", "The rest of the states lies in shells that aren't named, such as most elements' outer s, or in no orbital, as between the atoms. Most metals' empty p shells aren't projected on, so their neighbours' counts and shares take in part of that weight."], "caution": "The crystal's structure or ground state is in some doubt; see the notes after the results.", "values": {"filled_shells": {"Mo 4d": {"electrons_per_atom": 6.1, "centre_eV": -2.57, "lower_mark_eV": -5.8, "upper_mark_eV": -0.6}, "Zn 3d": {"electrons_per_atom": 9.9, "centre_eV": -7.98, "lower_mark_eV": -8.5, "upper_mark_eV": -7.4}, "Al 3p": {"electrons_per_atom": 2.7, "centre_eV": -4.39, "lower_mark_eV": -8.4, "upper_mark_eV": -1.7}}, "states_at_the_fermi_level_per_eV_per_atom": 0.49, "mean_states_per_eV_per_atom_in_ranges_from_the_fermi_level": {"−1.5 to 0 eV": 0.32, "−0.3 to 0 eV": 0.46, "0 to 0.3 eV": 0.48, "0 to 1.5 eV": 0.56}, "shares_at_the_fermi_level_percent": {"Mo 4d": 67, "Al 3p": 9, "Zn 3d": 1, "the rest": 22}, "states_at_the_fermi_level_per_eV_per_atom_of_its_element": {"Mo 4d": 1.31, "Zn 3d": 0.013, "Al 3p": 0.18}}, "structure": {"cell": {"a": 3.764, "c": 4.023}, "sites": [["Mo", "1a", 0, 0, 0], ["Zn", "2e", 0, 0.5, 0.5], ["Al", "1c", 0.5, 0.5, 0]], "relaxed_in": "r²SCAN", "starting_structure": "a calculated one from the Alexandria database"}, "ground_state": {"method": "r²SCAN", "program": "our DFT code", "energy_above_hull_meV_per_atom": 75, "magnetic_order": "ferromagnetic", "kind_of_order_is_decided_in_this_method": false}, "notes_on_the_results": {"notes": ["Within 1.5 eV of the Fermi level the density of states, per eV and atom and averaged over about 0.1 eV, is highest (0.76) at +1.00 eV. Within 1.5 eV of the Fermi level it is lowest (0.24) at −0.75 eV.", "The remaining notes are on the crystal's structure and ground state.", "The magnetic order is undecided, since the lowest states are too close to rank with confidence. DFT often gives a metal weak moments that the real one lacks, so this one's may not be real."]}, "run_times": {"this_property": ["Our DFT code, r²SCAN single point with density of states (4 atoms, 900 k-points, 5,184-point k-mesh for the density of states, spin-polarised): 35 s on 4 vCPUs (AMD EPYC).", "Our DFT code, r²SCAN single point with density of states (4 atoms, 2,548 k-points, 5,184-point k-mesh for the density of states, spin-polarised): 24 s on 16 vCPUs (AMD EPYC).", "Together these used 8.7 vCPU-minutes."]}}